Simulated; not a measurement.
{"material": "ZrO2, as a (101) film at +1% biaxial strain", "series": ["ZrO2, in a cell of 32 formula units, as a film at +1% strain: the film's plane changes", "Fluorite oxides, in a cell of 32 formula units, as a (101) film at +1% strain: the host changes", "ZrO2, in a cell of 32 formula units, as a (101) film: the strain changes"], "method": "Plane-wave PAW DFT in our DFT code, with static nuclei, in a neutral periodic cell of 32 formula units, Zr32O64. Structures were searched with the learned potential PET-MAD, which also proposed the steps, and relaxed on r²SCAN+rVV10's forces at the k-point (¼, ¼, ¼). Values in r²SCAN, PBEsol and LDA are each relaxed again in that functional, on its own lattice, and HSE06's are single points on the r²SCAN+rVV10 structures. Energies, gaps and charges are taken on four k-points that include Γ, after a search for lower electronic states, which also tries spin in the main method, and in the others if the gap is narrow. A gap is between the last filled and the first empty level there, a defect's included. The smooth cutoff is centred at 570 eV, or 510 eV in HSE06. The film is a bulk cell with no surfaces, whose plane is held at this strain from the same composition's stress-free polar phase (positive is tensile). It can stretch and shear out of that plane. The polar phase's long axis is a, its polar and spacer layers alternate along b, and its polar axis is c. Space groups are those of the pure oxides. The starting state was tested for a plateau by relaxing its atoms further, towards 0.001 eV/Å, and then its cell if they moved, and any fall of over 0.5 meV per formula unit was kept. The reversed states and any minimum on a route weren't tested so. Coordinations are Hoppe's effective ones, with their weighted bond lengths. Uniform reversal is a climbing elastic band on which the rows of anions along c are held in step, as is the ions' net shift along a and b. The atoms are otherwise free. A barrier is its top over the starting state. That top wasn't tested for a second unstable direction, so a lower way may lie beside it. The polarisation is half the charge that a reversal moves along c, by Berry phases. Those phases, and the images' and the reversed state's energies, are at (¼, ¼, ¼). The steepest slope is the field along c at which the band's own path would run downhill throughout. Nothing is relaxed in a field, so it only estimates the intrinsic coercive field. Real films switch by nuclei and moving walls, at lower fields. The free path holds no atoms, and its barrier depends on the cell's size. It was searched with PET-MAD, on which its way between the saddles rests. The other methods have only the saddle that is highest in the main one.", "known_errors": ["The checks against measurements give mean differences, for r²SCAN+rVV10 unless another method is named. Our marks were set beforehand. A value's is in brackets, and changes between compositions or stresses have to be within 50% of their size, with 80% going the right way.", "The polarisation by the tetragonal route, against spontaneous ones inferred from Y-doped HfO2 films: 12% off on 3 values (mark 20%). This met our marks.", "That polarisation, against √3 times the remanent one of (111) HfO2 films with Ce, Y or Zr: 2.1 times as large on 5 values (mark 20%); the changes are 46% off; 2 of 2 go the right way. This missed our marks. A remanent value counts only the part of a film that is polar and switches.", "The steepest slope of a uniform reversal's energy against its polarisation, on the route where it's least, against the coercive fields along c of (111) HfO2 films with Ce, Y or Zr: 7.7 times as large on 5 values (mark 50%). This missed our marks. Films switch by nuclei and moving walls.", "Barriers have no measured values. Other dopants weren't checked, nor the effects of vacancies or strain.", "VASP's r²SCAN+rVV10 differs by 4% on 22 barriers (of 74 meV per formula unit on average).", "In undoped crystals, on 24 barriers (of 106 meV per formula unit on average), the differences from the RPA are 5% for r²SCAN+rVV10, 7% for r²SCAN, 5% for PBEsol, 9% for LDA and 12% for HSE06.", "The free path is searched twice, the second time harder, and the lower sound one is kept. ", "Our DFT code warns that the Berry phases' mesh is coarse, but 2×2×4 k-points changed 15 polarisations by 0.3% at most.", "Another quasi-random arrangement of the dopants changed 48 uniform barriers by 11% on average, and 37 meV per formula unit at most."], "starting_state": {"r²SCAN+rVV10": {"a_b_c_A": [5.275, 5.111, 5.087], "angles_deg": [90.0, 91.1, 90.0], "volume_per_cation_site_A3": 34.28, "by_element": {"Zr": {"coordination": 6.7, "bond_A": 2.152, "bader_charge_e": 2.69}, "O": {"coordination": 3.4, "bond_A": 2.152, "bader_charge_e": -1.35}}, "mean_anion_shifts_from_fluorite_A": {"tetragonal_along_a": 0.359, "polar_along_c": 0.278, "antipolar_along_c": 0.269}, "mean_stress_in_the_plane_GPa": 3.5}, "gap_eV": {"r²SCAN+rVV10": 4.4, "HSE06": 5.52}}, "uniform_reversal": {"by the tetragonal structure": {"motion": "The threefold oxygens go back through their fluorite sites, and the same layers end polar.", "barrier_meV_per_formula_unit": {"r²SCAN+rVV10": 37.0, "r²SCAN": 35.6, "PBEsol": 36.6, "LDA": 34.5, "HSE06": 35.7}, "polarisation_uC_per_cm2": {"r²SCAN+rVV10": 51.0, "r²SCAN": 48.7, "PBEsol": 51.7, "LDA": 53.8}, "steepest_slope_as_a_field_there_and_back_MV_per_cm": {"r²SCAN+rVV10": [10.2, 10.1], "r²SCAN": [9.9, 9.8], "PBEsol": [10.0, 10.0], "LDA": [10.2, 10.2]}, "reversed_state's_energy_meV_per_formula_unit": {"r²SCAN+rVV10": 0.0, "r²SCAN": 0.0, "PBEsol": 0.0, "LDA": 0.0}, "r²SCAN+rVV10": {"tetragonal_minimum": "yes", "polarisation_normal_to_the_film_uC_per_cm2": 36.3, "anions'_mean_travel_against_the_cations_A": 0.556, "effective_charge_of_an_anion_over_that_travel_e": -1.96, "images": {"charge_switched_uC_per_cm2": [0.0, 7.0, 13.6, 20.7, 27.8, 38.2, 51.0, 63.5, 74.0, 81.2, 88.2, 95.0, 101.9], "energy_meV_per_formula_unit": [0.0, 6.3, 20.1, 32.8, 37.0, 30.7, 24.3, 30.6, 37.0, 32.8, 20.1, 6.3, 0.0], "largest_force_left_eV_per_A": 0.03}}, "top": {"r²SCAN+rVV10": {"a_b_c_A": [5.248, 5.111, 5.095], "angles_deg": [90.0, 91.3, 90.0], "volume_per_cation_site_A3": 34.16, "by_element": {"Zr": {"coordination": 6.3, "bond_A": 2.138, "bader_charge_e": 2.69}, "O": {"coordination": 3.2, "bond_A": 2.139, "bader_charge_e": -1.35}}, "mean_anion_shifts_from_fluorite_A": {"tetragonal_along_a": 0.31, "polar_along_c": 0.118, "antipolar_along_c": 0.088}, "mean_stress_in_the_plane_GPa": 1.5}, "gap_eV": {"r²SCAN+rVV10": 4.63, "HSE06": 5.76}}}, "with the layers changing roles": {"motion": "The spacer layers turn polar as the polar ones turn into spacers. Halfway is the Pbcn structure, or the tetragonal one where the antipolar shift vanishes.", "barrier_meV_per_formula_unit": {"r²SCAN+rVV10": 86.9, "r²SCAN": 65.2, "PBEsol": 85.0, "HSE06": 55.3}, "HSE06_along_the_band": {"about": "The r²SCAN+rVV10 top is image 6, where the start is 0. HSE06 was run on each inner image whose r²SCAN+rVV10 energy over the start is positive and exceeds 80% of HSE06's at that top, and its highest counts as its top. Its own path wasn't relaxed.", "energy_by_image_meV_per_formula_unit": {"3": 46.1, "4": 54.1, "5": 55.2, "6": 54.9, "7": 55.3, "8": 54.5, "9": 46.6}}, "another_way": "In r²SCAN+rVV10 this band keeps an antipolar shift halfway, as the Pbcn structure does. A second band to the same state, begun by the tetragonal structure, has a barrier of 37.0 meV per formula unit. So this route's other values aren't for the lowest way to that state.", "polarisation_uC_per_cm2": {"r²SCAN+rVV10": 51.0, "r²SCAN": 48.7, "PBEsol": 51.7, "LDA": 53.8}, "steepest_slope_as_a_field_there_and_back_MV_per_cm": {"r²SCAN+rVV10": [14.6, 14.6], "r²SCAN": [12.9, 12.9], "PBEsol": [14.4, 14.4]}, "reversed_state's_energy_meV_per_formula_unit": {"r²SCAN+rVV10": 0.0, "r²SCAN": 0.0, "PBEsol": 0.0, "LDA": 0.0}, "no_field": "In LDA the band takes another way, or is too irregular for one.", "antipolar_shift_near_halfway_A": {"r²SCAN+rVV10": 0.25, "r²SCAN": 0.29, "PBEsol": 0.24, "LDA": 0.0}, "r²SCAN+rVV10": {"polarisation_normal_to_the_film_uC_per_cm2": 36.3, "anions'_mean_travel_against_the_cations_A": 0.556, "effective_charge_of_an_anion_over_that_travel_e": -1.96, "images": {"charge_switched_uC_per_cm2": [0.0, 9.5, 19.6, 28.6, 36.4, 43.3, 50.6, 58.0, 65.0, 72.9, 82.2, 92.4, 101.9], "energy_meV_per_formula_unit": [0.0, 10.6, 38.0, 64.6, 79.5, 85.5, 87.1, 85.7, 80.0, 65.1, 38.2, 10.5, 0.0], "largest_force_left_eV_per_A": 0.02}}, "top": {"r²SCAN+rVV10": {"a_b_c_A": [5.486, 5.111, 5.147], "angles_deg": [90.0, 88.1, 90.0], "volume_per_cation_site_A3": 36.06, "by_element": {"Zr": {"coordination": 5.8, "bond_A": 2.113, "bader_charge_e": 2.7}, "O": {"coordination": 2.9, "bond_A": 2.115, "bader_charge_e": -1.35}}, "mean_anion_shifts_from_fluorite_A": {"tetragonal_along_a": 0.441, "polar_along_c": 0.002, "antipolar_along_c": 0.246}, "mean_stress_in_the_plane_GPa": 4.9}, "gap_eV": {"r²SCAN+rVV10": 4.93, "HSE06": 6.05}}}, "across the cation planes": {"motion": "The threefold oxygens go on through a plane of cations, by the Pbcm structure. That moves charge the opposite way to the other two routes.", "barrier_meV_per_formula_unit": {"r²SCAN+rVV10": 148.9, "r²SCAN": 161.6, "PBEsol": 153.3, "LDA": 151.5, "HSE06": 183.4}, "polarisation_uC_per_cm2": {"r²SCAN+rVV10": 67.9, "r²SCAN": 69.5, "PBEsol": 67.7, "LDA": 67.5}, "steepest_slope_as_a_field_there_and_back_MV_per_cm": {"r²SCAN+rVV10": [15.0, 15.0], "r²SCAN": [15.8, 15.8], "PBEsol": [15.6, 15.6], "LDA": [16.0, 15.8]}, "reversed_state's_energy_meV_per_formula_unit": {"r²SCAN+rVV10": 0.0, "r²SCAN": 0.0, "PBEsol": 0.0, "LDA": 0.0}, "r²SCAN+rVV10": {"polarisation_normal_to_the_film_uC_per_cm2": 48.4, "anions'_mean_travel_against_the_cations_A": 0.715, "effective_charge_of_an_anion_over_that_travel_e": -2.03, "images": {"charge_switched_uC_per_cm2": [0.0, 8.5, 20.0, 34.4, 50.7, 67.9, 85.2, 101.4, 115.9, 127.3, 135.8], "energy_meV_per_formula_unit": [0.0, 9.5, 39.6, 85.7, 130.0, 148.6, 130.0, 85.9, 39.7, 9.5, 0.0], "largest_force_left_eV_per_A": 0.04}}, "top": {"r²SCAN+rVV10": {"a_b_c_A": [5.296, 5.111, 4.994], "angles_deg": [90.0, 91.8, 90.0], "volume_per_cation_site_A3": 33.78, "by_element": {"Zr": {"coordination": 6.1, "bond_A": 2.138, "bader_charge_e": 2.68}, "O": {"coordination": 3.0, "bond_A": 2.123, "bader_charge_e": -1.34}}, "mean_anion_shifts_from_fluorite_A": {"tetragonal_along_a": 0.363, "polar_along_c": 0.624, "antipolar_along_c": 0.624}, "mean_stress_in_the_plane_GPa": 6.9}, "gap_eV": {"r²SCAN+rVV10": 4.49, "HSE06": 5.49}}}}, "easiest_uniform_route": {"r²SCAN+rVV10": "by the tetragonal structure or with the layers changing roles (within 2 meV)", "note": "r²SCAN+rVV10 counts the second band with the layers changing roles. The other methods have only the first bands."}, "lowest_free_path_found": {"search": "PET-MAD relaxed 14 paths, towards 3 reversed states. The one that was kept, by its r²SCAN+rVV10 top, began as the route by the tetragonal structure, taken as a moving front. It has 2 high summits in PET-MAD, of which r²SCAN+rVV10 refined 1. No path began from the second, lower band with the layers changing roles, which might have led to a lower one.", "barrier_meV_per_formula_unit": {"r²SCAN+rVV10": 36.8, "r²SCAN": 35.5, "PBEsol": 36.4, "LDA": 34.2, "HSE06": 35.3}, "note": "Its rows of oxygen are in step at its top, as at a saddle of uniform reversal, though a single atom can lead the motion there.", "r²SCAN+rVV10": {"barrier_eV_per_cell": 1.18, "rows_of_oxygen_at_the_top": {"under a fifth of the way": 0, "on their way": 8, "over four fifths of the way": 0}}, "top": {"r²SCAN+rVV10": {"a_b_c_A": [5.248, 5.111, 5.095], "angles_deg": [90.0, 91.3, 90.0], "volume_per_cation_site_A3": 34.16, "by_element": {"Zr": {"coordination": 6.3, "bond_A": 2.139, "bader_charge_e": 2.69}, "O": {"coordination": 3.2, "bond_A": 2.139, "bader_charge_e": -1.35}}, "mean_anion_shifts_from_fluorite_A": {"tetragonal_along_a": 0.31, "polar_along_c": -0.122, "antipolar_along_c": -0.092}, "mean_stress_in_the_plane_GPa": 1.5}, "gap_eV": {"r²SCAN+rVV10": 4.64, "HSE06": 5.77}}}, "changes": {"from": "ZrO2, as a (101) film at 0% biaxial strain", "the barrier to uniform reversal by the tetragonal structure, in meV per formula unit": {"r²SCAN+rVV10": -6.5, "r²SCAN": -6.4, "PBEsol": -6.1, "LDA": -5.7, "HSE06": -5.8, "methods_agree_on_the_sign": "yes"}, "the barrier to uniform reversal with the layers changing roles, in meV per formula unit": {"r²SCAN+rVV10": 11.1, "r²SCAN": 7.9, "PBEsol": 13.0, "HSE06": 7.4, "methods_agree_on_the_sign": "yes among these, but there is no value in LDA", "note": "The other case's record lists a doubt on this."}, "the barrier to uniform reversal across the cation planes, in meV per formula unit": {"r²SCAN+rVV10": 13.7, "r²SCAN": 13.2, "PBEsol": 12.7, "LDA": 14.0, "HSE06": 13.1, "methods_agree_on_the_sign": "yes"}, "the barrier on the lowest free path found, in meV per formula unit": {"r²SCAN+rVV10": -6.7, "r²SCAN": -6.5, "PBEsol": -6.3, "LDA": -5.5, "HSE06": -6.0, "methods_agree_on_the_sign": "yes"}, "the polarisation that reverses by the tetragonal structure, in μC/cm²": {"r²SCAN+rVV10": -2.8, "r²SCAN": -3.0, "PBEsol": -2.8, "LDA": -2.6, "methods_agree_on_the_sign": "yes"}, "the polarisation that reverses across the cation planes, in μC/cm²": {"r²SCAN+rVV10": 1.5, "r²SCAN": 1.7, "PBEsol": 1.5, "LDA": 1.4, "methods_agree_on_the_sign": "yes"}}, "r²SCAN+rVV10_structure_at_the_top_by_the_tetragonal_structure": {"cell_A": [[10.495, -0.005, -0.078], [0.0, 10.223, 0.0], [-0.151, -0.005, 10.189]], "fractional_positions": {"Zr": "0.0062 0.0053 0.0098; 0.0062 0.0053 0.5098; 0.9938 0.2499 0.2613; 0.9938 0.2499 0.7613; 0.0062 0.5053 0.0098; 0.0062 0.5053 0.5098; 0.9938 0.7499 0.2613; 0.9938 0.7499 0.7613; 0.2437 0.0003 0.2611; 0.2437 0.0003 0.7611; 0.2563 0.2448 0.0097; 0.2563 0.2448 0.5097; 0.2437 0.5003 0.2611; 0.2437 0.5003 0.7611; 0.2563 0.7448 0.0097; 0.2563 0.7448 0.5097; 0.5062 0.0053 0.0098; 0.5062 0.0053 0.5098; 0.4938 0.2499 0.2613; 0.4938 0.2499 0.7613; 0.5062 0.5053 0.0098; 0.5062 0.5053 0.5098; 0.4938 0.7499 0.2613; 0.4938 0.7499 0.7613; 0.7437 0.0002 0.2612; 0.7437 0.0002 0.7612; 0.7563 0.2448 0.0097; 0.7563 0.2448 0.5097; 0.7437 0.5002 0.2612; 0.7437 0.5002 0.7612; 0.7563 0.7448 0.0097; 0.7563 0.7448 0.5097", "O": "0.1491 0.1323 0.1384; 0.1038 0.1320 0.3882; 0.1491 0.1323 0.6384; 0.1038 0.1320 0.8882; 0.0871 0.3885 0.1559; 0.1600 0.3869 0.4054; 0.0871 0.3885 0.6559; 0.1600 0.3869 0.9054; 0.1491 0.6323 0.1384; 0.1038 0.6320 0.3882; 0.1491 0.6323 0.6384; 0.1038 0.6320 0.8882; 0.0871 0.8885 0.1559; 0.1600 0.8869 0.4054; 0.0871 0.8885 0.6559; 0.1600 0.8869 0.9054; 0.3990 0.1176 0.1385; 0.3538 0.1178 0.3884; 0.3990 0.1176 0.6385; 0.3538 0.1178 0.8884; 0.3371 0.3614 0.1561; 0.4100 0.3629 0.4056; 0.3371 0.3614 0.6561; 0.4100 0.3629 0.9056; 0.3990 0.6176 0.1385; 0.3538 0.6178 0.3884; 0.3990 0.6176 0.6385; 0.3538 0.6178 0.8884; 0.3371 0.8614 0.1561; 0.4100 0.8629 0.4056; 0.3371 0.8614 0.6561; 0.4100 0.8629 0.9056; 0.6491 0.1324 0.1385; 0.6038 0.1321 0.3883; 0.6491 0.1324 0.6385; 0.6038 0.1321 0.8883; 0.5871 0.3886 0.1560; 0.6600 0.3870 0.4054; 0.5871 0.3886 0.6560; 0.6600 0.3869 0.9054; 0.6491 0.6324 0.1385; 0.6038 0.6321 0.3883; 0.6491 0.6324 0.6385; 0.6038 0.6321 0.8883; 0.5871 0.8886 0.1560; 0.6600 0.8870 0.4054; 0.5871 0.8886 0.6560; 0.6600 0.8870 0.9054; 0.8990 0.1177 0.1386; 0.8538 0.1178 0.3884; 0.8990 0.1177 0.6385; 0.8538 0.1178 0.8884; 0.8371 0.3614 0.1561; 0.9100 0.3629 0.4056; 0.8371 0.3614 0.6561; 0.9100 0.3629 0.9056; 0.8990 0.6177 0.1385; 0.8538 0.6178 0.3884; 0.8990 0.6177 0.6385; 0.8538 0.6178 0.8884; 0.8371 0.8614 0.1561; 0.9100 0.8629 0.4056; 0.8371 0.8614 0.6561; 0.9100 0.8629 0.9056"}}, "notes_on_the_results": {"doubts": ["In LDA the band with the layers changing roles settled on another way than in r²SCAN+rVV10, so its top (34.4 meV per formula unit) isn't counted as this route's barrier."]}, "run_times": ["tighter r²SCAN+rVV10 relaxations of the phases in our DFT code, 6 runs (96 atoms): 43 to 52 s each on 8 vCPUs (AMD EPYC, AMD EPYC 9755).", "one route's r²SCAN+rVV10 relaxations and elastic bands in our DFT code, with starts and steps from PET-MAD, 4 runs (96 atoms): 424 to 552 s each on 8 vCPUs (AMD EPYC 9755).", "a search for paths with PET-MAD, and its r²SCAN+rVV10 saddles in our DFT code, 2 runs (96 atoms): 598 to 993 s each on 16 vCPUs (Intel Xeon 6975P-C).", "r²SCAN+rVV10 single points in our DFT code, with a search for lower electronic states and Bader charges (96 atoms): 1,345 s on 8 vCPUs (AMD EPYC 9755).", "the phases, bands and saddle relaxed again in r²SCAN, in our DFT code, with steps from PET-MAD (96 atoms): 1,853 s on 8 vCPUs (AMD EPYC 9755).", "tighter r²SCAN relaxations of the phases in our DFT code (96 atoms): 224 s on 8 vCPUs (AMD EPYC 9755).", "r²SCAN single points in our DFT code, with a search for lower electronic states (96 atoms): 627 s on 8 vCPUs (AMD EPYC 9755).", "the phases, bands and saddle relaxed again in PBEsol, in our DFT code, with steps from PET-MAD (96 atoms): 1,063 s on 8 vCPUs (AMD EPYC 9755).", "tighter PBEsol relaxations of the phases in our DFT code (96 atoms): 125 s on 8 vCPUs (AMD EPYC 9755).", "PBEsol single points in our DFT code, with a search for lower electronic states (96 atoms): 189 s on 8 vCPUs (AMD EPYC 9755).", "the phases, bands and saddle relaxed again in LDA, in our DFT code, with steps from PET-MAD (96 atoms): 1,517 s on 8 vCPUs (AMD EPYC 9755).", "tighter LDA relaxations of the phases in our DFT code (96 atoms): 125 s on 8 vCPUs (AMD EPYC 9755).", "LDA single points in our DFT code, with a search for lower electronic states (96 atoms): 199 s on 8 vCPUs (AMD EPYC 9755).", "HSE06 single points in our DFT code, with a search for lower electronic states, 2 runs (96 atoms): 47 to 56 s each on one H100.", "r²SCAN+rVV10 single points in our DFT code, with a search for lower electronic states and Berry phases (96 atoms): 1,690 s on 8 vCPUs (AMD EPYC 9755).", "r²SCAN single points in our DFT code, with a search for lower electronic states and Berry phases (96 atoms): 1,730 s on 8 vCPUs (AMD EPYC 9755).", "PBEsol single points in our DFT code, with a search for lower electronic states and Berry phases (96 atoms): 547 s on 8 vCPUs (AMD EPYC 9755).", "LDA single points in our DFT code, with a search for lower electronic states and Berry phases (96 atoms): 536 s on 8 vCPUs (AMD EPYC 9755).", "r²SCAN+rVV10 single points in our DFT code, with a search for lower electronic states (96 atoms): 148 s on 8 vCPUs (AMD EPYC 9755)."]}